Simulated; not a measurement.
{"formula": "C8H7KO2Se", "space_group": "P2_1/c", "property": "relaxed structure and formation energy", "method": {"name": "r²SCAN+rVV10", "program": "dft", "known_error": "On molecular and organic crystals with hydrogen in our tests, none with a Hubbard U, it put 14 formation energies 0.1 eV per atom below their measured enthalpies, and made volumes 5% too small, on average. Its competing phases and elements may have used any of our builds. Put on one zero, their energies agreed within 0.13 meV per atom in nine of ten, but about one magnetic run in fifty ended in another state."}, "notes": ["The hull is built from a list of measured and predicted phases of these elements, in the same method. Most of those were relaxed by a learned potential and then loosely by DFT, which in a few left the potential's cell as it was.", "The formation energy leaves out zero-point energy, which matters with so much hydrogen.", "An organic compound can lie far above the hull and still keep, since its bonds change only over high barriers.", "The groups are judged by their atoms' distances, and leave out bonds to metals.", "A label such as H1 counts that element's sites, in the structure's order.", "Our list of phases has no other structure of this formula, so none was compared.", "The gap in r²SCAN+rVV10 is typically 20 to 30% too narrow, by our tests."], "values": {"formation_energy_eV_per_atom": -0.295, "energy_above_hull_meV_per_atom": 214, "cohesive_energy_eV_per_atom": 4.89, "band_gap_eV": 3.02, "gap_is_direct": false, "least_direct_gap_eV": 3.05, "density_g_per_cm3": 1.94, "volume_Å3_per_atom": 11.4, "magnetic_order": "none", "covalent_groups_of_non_metals_per_formula_unit": {"C8H7O2Se": 1}, "dimensions_of_bonding": 2, "is_polar": false, "nearest_neighbours_Å": {"H–C": 1.08, "C–O": 1.24, "C–C": 1.39, "C–Se": 1.88, "K–O": 2.71}, "neighbours": {"K": "4 O at 2.71 to 2.92 Å and 4 Se at 3.30 to 3.55 Å", "H1, H2, H3, H4, H5, H6 and H7": "1 C at 1.08 to 1.09 Å", "C1": "1 O at 1.24 Å, 1 C at 1.50 Å (O–C–C 119°) and 1 Se at 1.88 Å", "C2": "3 C (1 at 1.39, 1 at 1.40 and 1 at 1.50 Å)", "C3": "3 H at 1.09 Å and 1 O at 1.43 Å", "C4": "1 O at 1.36 Å and 2 C at 1.39 and 1.40 Å", "C5, C6, C7 and C8": "1 H at 1.08 to 1.09 Å and 2 C at 1.39 Å (C–C–C 120 to 121°)", "O1": "1 C at 1.24 Å and 3 K (1 at 2.71, 1 at 2.88 and 1 at 2.92 Å)", "O2": "2 C at 1.36 and 1.43 Å (117° apart) and 1 K at 2.80 Å", "Se": "1 C at 1.88 Å and 4 K at 3.30 to 3.55 Å"}, "shortest_distances_of_other_pairs_Å": {"K–C": 3.11}, "lowest_mixture_of_other_formulas": [{"formula": "C", "share_of_atoms": 0.36}, {"formula": "CH4", "space_group": "I-43m", "share_of_atoms": 0.263, "formation_energy_eV_per_atom": -0.258, "structure_is_from": "the Materials Project"}, {"formula": "H2O", "space_group": "R-3", "share_of_atoms": 0.197, "formation_energy_eV_per_atom": -1.067, "structure_is_from": "the Materials Project"}, {"formula": "K4(CO3)2·3H2O", "space_group": "C2/c", "share_of_atoms": 0.092, "formation_energy_eV_per_atom": -1.595, "structure_is_from": "the Materials Project"}, {"formula": "K2Se3", "space_group": "Cmc2_1", "share_of_atoms": 0.088, "formation_energy_eV_per_atom": -0.957, "structure_is_from": "the Materials Project"}], "energy_above_that_mixture_meV_per_atom": 214}, "structure": {"cell": {"a": 15.015, "b": 6.972, "c": 8.417, "beta": 100.48}, "sites": [["K", "4e", 0.0632, 0.1215, 0.313], ["H", "4e", 0.2427, 0.1272, 0.1721], ["H", "4e", 0.2654, 0.654, 0.4137], ["H", "4e", 0.3385, 0.2223, 0.3059], ["H", "4e", 0.3347, 0.5266, 0.7492], ["H", "4e", 0.431, 0.0773, 0.4933], ["H", "4e", 0.4337, 0.6266, 0.4749], ["H", "4e", 0.5154, 0.5097, 0.262], ["C", "4e", 0.1531, 0.5793, 0.1327], ["C", "4e", 0.2544, 0.5628, 0.1693], ["C", "4e", 0.2952, 0.0971, 0.2761], ["C", "4e", 0.3009, 0.0046, 0.55], ["C", "4e", 0.3027, 0.6061, 0.3221], ["C", "4e", 0.3948, 0.0236, 0.584], ["C", "4e", 0.3967, 0.5887, 0.3562], ["C", "4e", 0.4423, 0.5244, 0.2369], ["O", "4e", 0.1065, 0.0584, 0.6611], ["O", "4e", 0.2489, 0.0514, 0.4055], ["Se", "4e", 0.1055, 0.6902, 0.5367]], "relaxed_in": "r²SCAN+rVV10", "before_relaxation": {"source": "a measured one from the Crystallography Open Database", "space_group": "P2_1/c", "cell": {"a": 15.104, "b": 7.106, "c": 8.597, "beta": 100.36}, "sites": [["K", "4e", 0.0641, 0.12, 0.3104], ["H", "4e", 0.251, 0.11, 0.179], ["H", "4e", 0.268, 0.644, 0.392], ["H", "4e", 0.332, 0.219, 0.315], ["H", "4e", 0.332, 0.509, 0.779], ["H", "4e", 0.422, 0.085, 0.516], ["H", "4e", 0.422, 0.611, 0.451], ["H", "4e", 0.497, 0.511, 0.264], ["C", "4e", 0.1505, 0.5795, 0.1345], ["C", "4e", 0.2524, 0.5613, 0.1712], ["C", "4e", 0.2942, 0.0958, 0.2859], ["C", "4e", 0.3, 0.0053, 0.557], ["C", "4e", 0.2997, 0.6054, 0.3195], ["C", "4e", 0.3926, 0.0242, 0.5921], ["C", "4e", 0.3928, 0.5868, 0.3542], ["C", "4e", 0.4385, 0.5236, 0.2398], ["O", "4e", 0.106, 0.0544, 0.6666], ["O", "4e", 0.2485, 0.051, 0.4141], ["Se", "4e", 0.1042, 0.6965, 0.5414]]}}, "measured": ["Measured at 193 K: a = 15.104 Å, b = 7.106 Å, c = 8.597 Å and β = 100.36° (Inorganic Chemistry, 1999; COD 4321768). The relaxed volume is 4.5% smaller. In the measured cell, the relaxed fractional coordinates put every atom but H within 0.09 Å of its measured place, and every H within 0.30 Å. A measured place of H is often rough, above all where it was found with X-rays, which hardly see H and put it too near the atom that it is bonded to."], "notes_on_the_results": {"notes": ["DFT reaches this structure both by itself and after a learned potential has taken the relaxation's first steps. No distortion of lower symmetry was looked for, except any that an order of spins or orbitals brings, so the crystal may be unstable against one.", "The strongest bonds, judged by their lengths, form layers, and the shortest contact between those is H–H at 2.28 Å. Between atoms other than H it is C–C at 3.70 Å.", "The formation energy is relative to bcc K, H₂ molecules, graphite, O₂ molecules and trigonal Se.", "No moments survive from a start with parallel spins.", "The band gap is indirect, from Γ to a point near k = (0.4, 0, −0.27). At their nearest, the two edges' k-points lie 0.24 Å⁻¹ apart. The least direct gap lies at a point near k = (0.27, 0, −0.09). Here k is in the reciprocal axes of the conventional cell."]}, "run_times": {"relaxation_and_ground_state": ["The learned potential PET-MAD, first guess at the structure, which DFT may not use (76 atoms): 4.2 min on 4 vCPUs (Intel Xeon).", "r²SCAN+rVV10 single point, 2 runs (76 atoms, 12 k-points, spin-polarised): 14 to 16 s each on 16 vCPUs (AMD EPYC).", "r²SCAN+rVV10 relaxation, 4 runs (76 atoms): from 14 s (8 k-points, 3 steps) to 40 s (12 k-points, 11 steps) on 16 vCPUs (AMD EPYC), summing to 1.8 min.", "r²SCAN+rVV10 single point with band energies, 2 runs (76 atoms, 12 k-points): 24 s (bands at 27 k-points) and 29 s (bands at 44 k-points) on 16 vCPUs (AMD EPYC).", "Together these used 68 vCPU-minutes."]}}